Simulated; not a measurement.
{"formula": "K2UO4", "space_group": "I4/mmm", "property": "dielectric response", "method": {"name": "r²SCAN perturbation theory, at 0 K", "program": "dft", "known_error": "In our tests against measurements, in r²SCAN, electronic permittivities under 5, in transition metals' compounds, were typically 10% off (4 crystals), and static ones under 20 were 4% off (85, mostly measured at room temperature), but no tested crystal had Pa or a heavier actinide."}, "notes": ["The indices and the reflectance, at normal incidence, hold well below the gap and above the vibrations, and the polarisability is by Clausius and Mossotti's relation. A single permittivity is a mean over directions, and the single index and the reflectance follow from the mean electronic permittivity. The principal indices are listed lowest first, and the birefringence is their spread.", "Tensors have x along a and y in the plane of a and b, and a Born tensor is that of the atom at its site's listed position, with a row for each direction of the field. An element's sites are numbered in the structure's order.", "The listed frequencies are harmonic, at Γ and transverse, with each degenerate set given once. Stability away from Γ wasn't calculated.", "The values leave out spin–orbit coupling.", "The remaining notes are on the crystal's structure and ground state.", "Where empty 5f levels set the gap, that in r²SCAN can be far narrower than a hybrid functional's, and we haven't tested it against measurement.", "With spin–orbit coupling a gap in r²SCAN is usually too narrow, so it needn't be nearer the real one than the gap without."], "structure": {"cell": {"a": 4.34, "c": 13.2}, "sites": [["K", "4e", 0, 0, 0.3491], ["U", "2a", 0, 0, 0], ["O", "4c", 0, 0.5, 0], ["O", "4e", 0, 0, 0.146]], "relaxed_in": "r²SCAN", "starting_structure": "a measured one from the Crystallography Open Database"}, "values": {"static_permittivity": 11.9, "electronic_permittivity": 3.56, "ionic_permittivity": 8.34, "refractive_index": 1.89, "principal_refractive_indices": [1.72, 1.966, 1.966], "birefringence": 0.246, "reflectance_below_the_gap": 0.094, "electronic_polarisability_Å3_per_formula_unit": 13.7, "static_permittivity_tensor": [[14.8, 0, 0], [0, 14.8, 0], [0, 0, 6.1]], "electronic_permittivity_tensor": [[3.86, 0, 0], [0, 3.86, 0], [0, 0, 2.96]], "born_charges_e": [{"site": "K", "mean": 1.18, "tensor": [[1.12, 0, 0], [0, 1.12, 0], [0, 0, 1.31]]}, {"site": "U", "mean": 6.18, "tensor": [[6.87, 0, 0], [0, 6.87, 0], [0, 0, 4.81]]}, {"site": "O1", "mean": -2.57, "tensor": [[-1.07, 0, 0], [0, -5.98, 0], [0, 0, -0.66]]}, {"site": "O2", "mean": -1.7, "tensor": [[-1.03, 0, 0], [0, -1.03, 0], [0, 0, -3.05]]}], "infrared_active_frequencies_cm-1": [100, 148, 195, 246, 302, 455, 660], "permittivity_that_each_adds": [2.49, 0.65, 0.03, 2.05, 0.01, 2.73, 0.39], "other_optical_frequencies_cm-1": [100, 166, 211, 247, 689], "highest_polar_longitudinal_frequency_cm-1": 782}, "ground_state": {"method": "r²SCAN", "program": "dft", "energy_above_hull_meV_per_atom": 0, "magnetic_order": "none"}, "notes_on_the_results": {"notes": ["Of the 8.34 that the ions add to the mean permittivity, 2.73 comes from the vibration at 455 cm⁻¹ (kinetic energy 97% O), 2.49 from that at 100 cm⁻¹ (79% K and 14% U) and 2.05 from that at 246 cm⁻¹ (79% O and 20% U). The polar vibrations' mean frequency, weighted by what each adds and taken over inverse squares, is 160 cm⁻¹.", "The lowest optical vibration's kinetic energy is 99% K, and the highest one's 100% O.", "The structure's symmetry forbids piezoelectricity."]}, "run_times": {"this_property": ["r²SCAN DFPT Γ-point phonons, permittivity and Born charges with their ground state (7 atoms, 147 k-points, 256-point k-mesh for the field's response in a reduced basis, 576-point k-mesh for the sum of the electric susceptibility): 1.9 min on 16 vCPUs (AMD EPYC)."]}}